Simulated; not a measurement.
{"fragment": "HCOOH", "formula": "CH2O2", "covered_by": "CO*, 12 in the cell, or 8.9 a nm²", "face": "Ru(10-15)", "about": "Part of a network of reactions for the thermal atomic layer deposition of Ru on itself. The slab was cut from the crystal at rev-vdW-DF2's lattice (a = 2.711, c = 4.276 Å), and is 7.2 Å thick, with its lowest 50% of atoms held. It has narrow (0001) terraces, between steps of both close-packed sorts. In rev-vdW-DF2's tests of this slab with Cl, CO and an adatom, a finer k-mesh than the energies' moved an energy of adsorption by up to 0.01 eV (0.6%), a wider cell (where the site was the same) by 0.01 eV (0.6%), and more held layers by 0.13 eV (7.0%), where the percentages are of those energies' mean size.", "method": "Plane-wave PAW DFT in our DFT code. rev-vdW-DF2 made the structures and vibrations, from starts that learned potentials proposed, and r²SCAN+rVV10, optB88-vdW and RPBE are single points on those structures. optB88-vdW is close kin to rev-vdW-DF2, so their agreement shows little. RPBE has no dispersion, so it binds large fragments too weakly, to the slab and to each other. A star marks what is adsorbed. Energies are electronic, with no zero-point energy unless they say so. PET-MAD ran with D3 dispersion. The slab is Ru80, with its lowest 40 atoms held, in a cell of 1.35 nm² by 25 Å, with a dipole correction. Its k-mesh is 2×2 shifted for structures and 3×3 for energies, which are extrapolated from a Gaussian smearing of 0.2 eV. Each energy had a search for lower electronic states. rev-vdW-DF2's also tested for a magnet, and the other methods have spin only where it found one. In a bond or a structure the slab's atoms are marked (s) and the layer's (l), and z is from the slab's highest atom under the layer alone. Atoms count as bonded within 1.22 times the sum of their covalent radii plus 0.1 Å, and hollows of different stacking aren't told apart. Wavenumbers are with the slab held still, so by the reduced mass the stretch of a bond to one of its atoms is too low, by up to about half where that atom is much the lighter. The layer is held still too, so the stretch of a heavy atom's bond to one of its light atoms can be several times too low. The layer's copies are spectators, and whatever the equation names is added to them. Every structure has that same count, which stay whole on the slab but are arranged anew, and its energy is taken against the layer alone, as its own search arranged it, which needn't be the lowest way. What is added can squeeze the spectators into the rest of a small cell, which can cost more than on a wide face at this coverage. Only a metal atom that is added, bare or in a complex, may bond to spectators, and not if one of its ligands is their like. Any other bond to one counts as another species, and so as another step. Whether such a layer would form, or last at a process's temperature, isn't tested here.", "the_layer_alone_in_rev-vdW-DF2": {"copies_by_their_bonds": {"C to 2 Ru": 8, "C to 1 Ru": 4}}, "known_errors": ["Against 9 binding energies of H, O and small molecules on Ru, Rh and Ir, derived from measurements, the mean absolute error was 0.33 eV (29% of the mean size) in rev-vdW-DF2, 0.49 (43%) in r²SCAN+rVV10, 0.33 (29%) in optB88-vdW and 0.29 (25%) in RPBE. In rev-vdW-DF2, all of them were too strong. RPBE's error is mostly that of NH₃ and two alkanes, which it binds too weakly or not at all. In rev-vdW-DF2, 7 differences between them of over 0.2 eV (0.61 on average) were 25% off, and 100% had the right sign. So rev-vdW-DF2 missed our pass mark (0.2 eV and 25%, with differences under 50% off and 85% right in sign). Trends between faces are barely tested. No measured case had a halogen, a precursor or a large ligand, or was on Mo or a compound.", "That check is of clean faces. Among spectators only two values were checked, water's binding among O on Ru and CO's barrier to burning among O on Rh (with 0.44 of a layer, against the measured 0.5), and the mean absolute error was 0.18 eV (20% of the mean size) in rev-vdW-DF2, 0.33 (37%) in r²SCAN+rVV10, 0.18 (21%) in optB88-vdW and 0.27 (30%) in RPBE. These are too few for a pass.", "A lower arrangement may exist. A fragment that is no step's reactant has seldom had such a start.", "Of 161 random states and tops on covered faces, a search twice as long from another seed found one lower by over 0.1 eV for 29 (18%), by 1.12 eV at most, and only a higher one for 25. It found one for 1 of the 2 that had none.", "In 14 random cases with no spin in the narrower cells, VASP's r²SCAN+rVV10 gave the saddles' heights over their two ends within 0.008 eV of this program's on average (1.0% of their mean size), and 0.04 eV at worst."], "search": "The learned potential PET-MAD relaxed 64 starts, and then 32 changes to the lowest. Some were set aside, as it bonded to a spectator (1 start). Another learned potential relaxed the lowest again. DFT relaxed 5 of the proposed structures.", "reaction": "HCOOH(g) → HCOOH*", "its_energy_eV": {"covered": {"rev-vdW-DF2": -0.92, "r²SCAN+rVV10": -1.25, "optB88-vdW": -0.88, "RPBE": 0.38, "range": "1.63 eV, 190% of their mean size (0.37 eV without RPBE)", "signs": "differ, but only by RPBE's"}, "clean": {"rev-vdW-DF2": -1.31, "r²SCAN+rVV10": -1.6, "optB88-vdW": -1.29, "RPBE": -0.52}}, "rise_from_the_clean_face_eV": {"rev-vdW-DF2": 0.38, "r²SCAN+rVV10": 0.35, "optB88-vdW": 0.41, "RPBE": 0.9, "range": "0.55 eV, 108% of their mean size (0.06 eV without RPBE)", "signs": "agree"}, "in_rev-vdW-DF2": {"bonded": "O to 2 Ru", "bonded_on_the_clean_face": "O to 1 Ru (×2); C to 1 Ru", "bonds_to_the_slab_Å": {"O1–Ru(s)": [2.18, 2.33]}, "own_bonds_Å": {"O1–C2": 1.25, "C2–H3": 1.1, "C2–O4": 1.3, "O4–H5": 1.0}, "bader_charge_e": 0.09, "bader_charges_e": {"O1": -1.16, "C2": 1.56, "H3": 0.15, "O4": -1.09, "H5": 0.63}, "work_function_eV": {"the_layer_alone": 6.73, "with_it": 6.06}, "wavenumbers_cm-1": "86 98 142 159 240 272 673 824 981 1200 1338 1373 1556 3053 3144", "to_the_nearest_spectators_Å": ["H5–O(l) 1.76", "C2–O(l) 2.92", "O1–C(l) 2.94"], "structure_Å": "O1 0.00 0.00 1.63; C2 -0.44 0.14 2.80; H3 -0.31 -0.65 3.55; O4 -1.06 1.20 3.22; H5 -1.30 1.81 2.46; Ru(s) 0.04 1.22 -0.17; Ru(s) 0.31 -1.45 -0.16; O(l) -1.61 2.45 0.85; O(l) -3.18 -0.60 2.09; C(l) 2.85 0.23 0.94"}, "doubts": ["Some of these results are doubtful; see the notes after them."], "notes_on_the_results": {"doubts": ["In rev-vdW-DF2 1 of 5 starts of HCOOH* on the clean face didn't stay as they were. The lowest of those became COOH* + H*, 0.36 eV below the given state, which may be short-lived."]}, "run_times": ["a search for a fragment's layers with the learned potential PET-MAD (136 atoms): 5,752 s on 16 vCPUs (AMD EPYC).", "anneals by molecular dynamics, and relaxations with a learned potential, and not DFT (104 atoms): 30 s on one shared H100.", "relaxations with a learned potential, and not DFT, 2 runs (104 to 109 atoms): 1 to 5 s each on one shared H100.", "rev-vdW-DF2 relaxation of a slab in our DFT code, 10 runs (104 to 109 atoms): 196 to 1,350 s each on 16 vCPUs (AMD EPYC, Intel Xeon).", "rev-vdW-DF2 single point on a slab in our DFT code, with a search for lower electronic states, 4 runs (104 to 109 atoms): 109 to 636 s each on 16 vCPUs (AMD EPYC, Intel Xeon).", "a search for a fragment's poses with the learned potential PET-MAD (85 atoms): 499 s on 16 vCPUs (AMD EPYC).", "a search for a fragment's poses among spectators with the learned potential PET-MAD (109 atoms): 737 s on 16 vCPUs (Intel Xeon).", "r²SCAN+rVV10 single point on a slab in our DFT code, with a search for lower electronic states, 2 runs (104 to 109 atoms): 294 to 351 s each on 16 vCPUs (AMD EPYC).", "optB88-vdW single point on a slab in our DFT code, with a search for lower electronic states, 2 runs (104 to 109 atoms): 75 to 145 s each on 16 vCPUs (AMD EPYC).", "RPBE single point on a slab in our DFT code, with a search for lower electronic states, 2 runs (104 to 109 atoms): 69 to 124 s each on 16 vCPUs (AMD EPYC, Intel Xeon).", "rev-vdW-DF2 force constants of an adsorbate by finite differences in our DFT code (109 atoms): 1,126 s on 16 vCPUs (Intel Xeon)."]}